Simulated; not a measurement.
{"formula": "La2Pd4InAs3", "space_group": "P-4m2", "property": "relaxed structure and formation energy", "method": {"name": "r²SCAN", "program": "dft", "known_error": "On compounds other than oxides and halides in our tests, it missed measured formation enthalpies by 0.06 eV per atom and volumes by 1.6% on average. Its competing phases and elements may have used any of our builds. Put on one zero, their energies agreed within 0.13 meV per atom in nine of ten, but about one magnetic run in fifty ended in another state."}, "notes": ["A learned potential took the relaxation's first steps, and DFT finished it. No distortion of lower symmetry was looked for, except any that an order of spins or orbitals brings, so the crystal may be unstable against one.", "The hull is built from a list of measured and predicted phases of these elements, in the same method. Most of those were relaxed by a learned potential and then loosely by DFT, which in a few left the potential's cell as it was.", "In our tests the cohesive energies of 22 transition metals missed by 0.4 eV per atom on average, and a compound carries its elements' errors in proportion.", "The states at the Fermi level are averaged over about 0.1 eV.", "A label such as Pd1 counts that element's sites, in the structure's order.", "Our list of phases has no other structure of this formula, so none was compared."], "structure": {"cell": {"a": 4.295, "c": 10.978}, "sites": [["La", "2g", 0, 0.5, 0.2311], ["Pd", "1a", 0, 0, 0], ["Pd", "1b", 0.5, 0.5, 0], ["Pd", "2g", 0, 0.5, 0.6459], ["In", "1c", 0.5, 0.5, 0.5], ["As", "1d", 0, 0, 0.5], ["As", "2g", 0, 0.5, 0.8693]], "relaxed_in": "r²SCAN", "before_relaxation": {"source": "a calculated one from the Alexandria database", "space_group": "P-4m2", "cell": {"a": 4.318, "c": 11.047}, "sites": [["La", "2g", 0, 0.5, 0.2304], ["Pd", "1a", 0, 0, 0], ["Pd", "1b", 0.5, 0.5, 0], ["Pd", "2g", 0, 0.5, 0.6466], ["In", "1c", 0.5, 0.5, 0.5], ["As", "1d", 0, 0, 0.5], ["As", "2g", 0, 0.5, 0.8693]]}}, "values": {"formation_energy_eV_per_atom": -0.972, "energy_above_hull_meV_per_atom": 77, "cohesive_energy_eV_per_atom": 4.5, "band_gap_eV": 0.0, "states_at_fermi_level_per_eV_per_atom": 0.37, "unenhanced_sommerfeld_coefficient_mJ_per_K2_per_mol_of_atoms": 0.88, "density_g_per_cm3": 8.55, "volume_Å3_per_atom": 20.26, "magnetic_order": "none", "dimensions_of_bonding": 3, "is_polar": false, "nearest_neighbours_Å": {"Pd–As": 2.45, "Pd–In": 2.68, "La–As": 3.23}, "neighbours": {"La": "6 As (4 at 3.23 and 2 at 3.65 Å), 8 Pd at 3.32 Å and 2 In at 3.65 Å [1 more As at 3.97 Å]", "Pd1 and Pd2": "4 As at 2.58 Å, 4 Pd at 3.04 Å and 4 La at 3.32 Å [PdAs₄ tetrahedron]", "Pd3": "3 As (1 at 2.45 and 2 at 2.68 Å), 2 In at 2.68 Å and 4 La at 3.32 Å", "In": "4 Pd at 2.68 Å, 4 As at 3.04 Å and 4 La at 3.65 Å", "As1": "4 Pd at 2.68 Å, 4 In at 3.04 Å and 4 La at 3.65 Å [distorted AsPd₄In₄La₄ cuboctahedron]", "As2": "5 Pd (1 at 2.45 and 4 at 2.58 Å) and 4 La at 3.23 Å"}, "lowest_mixture_of_other_formulas": [{"formula": "LaPd2As2", "space_group": "P4/nmm", "share_of_atoms": 0.321, "formation_energy_eV_per_atom": -1.013, "structure_is_by_analogy": true}, {"formula": "LaAs", "space_group": "Fm-3m", "share_of_atoms": 0.271, "formation_energy_eV_per_atom": -1.838, "structure_is_from": "the Materials Project"}, {"formula": "Pd5InAs", "space_group": "P4/mmm", "share_of_atoms": 0.25, "formation_energy_eV_per_atom": -0.528, "structure_is_from": "the Materials Project"}, {"formula": "Pd13In9", "space_group": "P-3m1", "share_of_atoms": 0.157, "formation_energy_eV_per_atom": -0.588, "structure_is_by_analogy": true}], "energy_above_that_mixture_meV_per_atom": 77}, "notes_on_the_results": {"notes": ["Through its 6 As, La shares faces with 2 La, edges with 2 La, 9 Pd and 2 In, and corners with 8 La (La–As–La 131 to 140°), 10 Pd and 4 In. Through their 4 As, Pd1 and Pd2 each share edges with 4 La and 4 Pd, and corners with 8 La and 8 Pd (Pd–As–Pd 113 to 124°). Through its 3 As, Pd3 shares edges with 5 La and 2 In, and corners with 2 La, 10 Pd (Pd–As–Pd 107 to 124°) and 4 In. Through its 4 As, In shares edges with 4 La, 4 Pd and 4 In, and corners with 8 La, 8 Pd and 4 In (In–As–In 180°).", "The formation energy is relative to double hcp La, fcc Pd (ferromagnetic in r²SCAN, unlike the real metal; the moments lower that metal by about 10 meV per Pd atom), tetragonal In and black As (not its usual form).", "No lower state came from starting with parallel or opposed spins."]}, "run_times": {"relaxation_and_ground_state": ["The learned potential PET-MAD, first guess at the structure, which DFT may not use (10 atoms): 13 s on 4 vCPUs (AMD EPYC).", "r²SCAN single point, 9 runs (10 atoms): from 14 s (192 k-points, light settings) to 35 s (432 k-points) on 4 vCPUs (AMD EPYC), summing to 3.4 min.", "r²SCAN single point, 3 runs (20 atoms, spin-polarised, light settings): from 21 s (98 k-points) to 41 s (128 k-points) on 16 vCPUs (AMD EPYC), summing to 83 s.", "r²SCAN relaxation, 2 runs (10 atoms): 13 s (196 k-points, 6 steps) and 20 s (432 k-points, 5 steps) on 16 vCPUs (AMD EPYC).", "r²SCAN single point with band energies (10 atoms, 256 k-points, bands at 121 k-points): 16 s on 16 vCPUs (AMD EPYC).", "Together these used 50 vCPU-minutes."]}}